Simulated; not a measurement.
{"formula": "NdPdSb2", "space_group": "P4/nmm", "property": "Bader charges", "method": {"name": "r²SCAN, with Bader's analysis of the density", "program": "our DFT code", "known_error": "In our tests on ten compounds of lanthanides with 4f in the core, our DFT code's charge on the lanthanide was 0.03 to 0.08 e higher than VASP's, and no other element's differed by more."}, "notes": ["Sites are numbered by element in the order of the structure's list, and are given only where an element's atoms differ by 0.05 e or more.", "A Bader charge is not an oxidation state: in a salt it's usually smaller, and in an alloy it also counts how the atoms share the space.", "Our own script averages the atoms' charges, and gives any maximum of the density on a bond between two like atoms of a non-metal or metalloid to those atoms.", "Electrons between the atoms, as in an electride, count as an atom's unless the density has a maximum there.", "The values leave out spin–orbit coupling.", "The remaining notes are on the crystal's structure and ground state.", "Nd is calculated as trivalent, with its 4f electrons held in the core, so their moment and levels are left out. Its PAW file is pslibrary's, regenerated with an added f projector that was set by agreement with VASP.", "The ground state's values with spin–orbit coupling are our DFT code's without it, plus the changes that VASP finds in r²SCAN, since our DFT code can't add it with our PAW files that hold 4f electrons in the core."], "structure": {"origin_choice": 2, "cell": {"a": 4.476, "c": 9.943}, "sites": [["Nd", "2c", 0.25, 0.25, 0.2495], ["Pd", "2a", 0.75, 0.25, 0], ["Sb", "2b", 0.75, 0.25, 0.5], ["Sb", "2c", 0.25, 0.25, 0.8507]], "relaxed_in": "r²SCAN", "starting_structure": "a calculated one from the Materials Project"}, "values": {"mean_charges_e": {"Nd": 1.56, "Pd": -0.6, "Sb": -0.48}, "charges_of_unlike_sites_e": {"Sb1": -0.61, "Sb2": -0.35}, "mean_basin_volumes_Å3": {"Nd": 20.7, "Pd": 19.5, "Sb": 29.7}}, "ground_state": {"method": "r²SCAN", "program": "our DFT code", "energy_above_hull_meV_per_atom": 18, "magnetic_order_without_4f_moments": "none"}, "run_times": {"this_property": ["Our DFT code, r²SCAN single point with Bader charges (8 atoms, 432 k-points): 31 s on 4 vCPUs (AMD EPYC)."]}}